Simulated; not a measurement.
{"formula": "Y7Rh3", "space_group": "P6_3mc", "property": "barrier to an atom's migration", "of": {"atom": "Y", "mechanism": "vacancy", "path": "the easiest"}, "method": {"name": "r²SCAN in a supercell, on paths from nudged elastic bands in the learned potential PET-OMat", "program": "The DFT code, with UPET 0.3.1 and ASE 3.30 for the paths", "known_error": "For vacancies in eight pure metals in our tests, plain r²SCAN missed measured barriers by 0.12 eV on average."}, "notes": ["The barrier is the least energy, above the lowest form of one isolated vacancy, at which the hops that were found join into an endless path. The energy to make the vacancy, its binding to other defects, and zero-point motion are left out.", "The supercell has 60 atoms and repeats every 11.6 Å, with the crystal's lattice held. The vacancy is neutral, since the crystal is a metal.", "The potential's own figures and the size corrections come from structures that the learned potential PET-OMat relaxed and DFT didn't. The potential was trained on PBE.", "Only hops between Y's own sites were tried, though in an alloy a path through another element's may be lower.", "Each energy has its own size correction, for the strain between the defect and its periodic copies, which the potential finds in a cell of 240 atoms.", "PET-OMat takes no spins as input, and learned mostly from parallel ones.", "An element's sites are numbered in the order in which the structure lists them.", "The search follows a limited number of forms and hops, and can miss a lower path.", "Fixed settings of the search for hops, unless a run says otherwise: BFGS relaxes the defect's forms to 0.015 eV/Å or for 150 steps, whichever comes first. Each hop is first relaxed halfway along, in up to 5 of the roomiest ways past the atoms in between. Only hops that may bear on a barrier, and a few more, get a band, by one of those ways. Another way gets one only if its middle lies below that band's top, so a lower way can be missed. A band starts with 5 to 9 images between its ends, and has springs of 1 eV/Å² and the improved tangent. FIRE moves it to 0.3 eV/Å or for 25 steps, and then, with its top image climbing and looser limits for the others, to 0.04 eV/Å or for 80 steps. A band that passes a resting place is split there. A top image that hasn't settled is then moved on its own, by BFGS. A hop is given up if its ends relax to other places, if over 0.12 eV/Å is left on its top image, or if an atom jumps over 2.2 Å between images. In a larger cell BFGS relaxes each form and saddle to 0.01 eV/Å or for 110 steps, with a saddle kept from moving along its unstable mode, or along its band if none is found. It counts as lost there if its fastest atom's distance to one of its 4 nearest neighbours changes by over 0.3 Å. Any band still running 120 minutes into the search is stopped, and so is any relaxation at 180 minutes.", "Fixed settings of the denser bands in PET-OMat: up to 12 hops that still have no saddle, and may decide the easiest path or the barrier that was asked for, get such bands from two starts, and keep the lower. Those have 7 to 35 images between their ends, whatever number the run has set, and springs of 5 eV/Å². FIRE moves them whole for up to 250 steps, and only then do their top images climb, by BFGS. They are given up 220 minutes into the search, and in this potential the search's other two limits on time are 180 minutes longer than usual.", "Fixed settings of DFT's correction of a hop: it takes up to 10 quasi-Newton steps, which start from the potential's force constants and move no atom over 0.2 Å. They end once the next is predicted to change the energy by under 0.02 eV, or 0.06 after the last that is allowed, and that change is added. A saddle whose first forces reach 0.15 eV/Å (rms) is also tested by a step off it, if any step is left.", "The remaining notes are on the crystal's structure and ground state.", "A real form can lie above another if it is made at high pressure or temperature. DFT can also misrank two forms, as r²SCAN puts rutile above anatase, and hcp Co above bcc."], "caution": "The crystal's structure or ground state is in some doubt; see the notes after the results.", "values": {"barrier_eV": 0.41, "path_crosses_the_crystal": "along c", "hops_calculated_in_DFT": [{"between": "Y3 and Y3", "length_Å": 3.42, "saddle_above_the_lowest_form_eV": 0.41}], "neighbours_of_the_moving_atom": {"at_the_limiting_saddle": "2 Rh at 2.77 Å and 4 Y at 3.32 to 3.43 Å", "nearest_other_atom_there": "Rh at 3.73 Å", "nearest_Rh_there_had_they_not_moved": "2.63 to 2.67 Å", "nearest_Rh_when_it_is_on_its_lattice_site": "2 at 2.81 Å"}, "size_correction_in_the_barrier_eV": 0.01, "by_the_learned_potential_alone": {"barrier_eV": 0.53, "energies_along_the_limiting_hop_without_size_correction_eV": [0.0, 0.12, 0.39, 0.52, 0.32, 0.09, 0.0], "limiting_hop_bows_by_Å": 0.0}}, "structure": {"cell": {"a": 9.823, "c": 6.229}, "sites": [["Y", "2b", "1/3", "2/3", 0], ["Y", "6c", 0.1246, 0.8754, 0.2037], ["Y", "6c", 0.4582, 0.5418, 0.5208], ["Rh", "6c", 0.1892, 0.8108, 0.7798]], "relaxed_in": "r²SCAN", "starting_structure": "a calculated one from the Materials Project"}, "ground_state": {"method": "r²SCAN", "program": "dft", "energy_above_hull_meV_per_atom": 6, "magnetic_order": "ferromagnetic"}, "notes_on_the_results": {"notes": ["As the potential relaxes it, without DFT, the vacancy is lowest at Y3. It is 0.48 eV higher at Y1 and 0.71 eV higher at Y2.", "The supercell's net moment is 2.6 μB with the vacancy at rest, and 2.8 at the saddle. Each was started from one pattern of spins, and other states of the spins or orbitals, which weren't searched, could shift the barrier.", "On the potential's vacancy and saddle, r²SCAN found forces of 0.07 eV/Å (rms). Relaxing them in r²SCAN moved atoms by up to 0.12 Å. That took 1 step for the vacancy and 1 step for the saddle.", "Of 10 candidate hops, the potential has a finished band for 2. With no correction for the cell's size, it has the limiting hop's top at 0.52 eV. The lowest hop that this calculation left to the potential is one from Y3 to Y3, of 3.68 Å along a, with its top at 0.52 eV. Those with no finished band include one from Y3 to Y1, of 3.55 Å along ⟨1 −1 0⟩, whose roughly relaxed middle lies at 0.93 eV.", "Joining hops into one network in all three directions takes 0.57 eV, by a calculation that rests partly on structures which only the potential relaxed.", "In the supercell the potential has 0.52 eV for the saddle that limits its own easiest path, and on the same structures, with no atom moved, a second potential, MACE-MPA-0, has 0.43 eV.", "The remaining notes are on the crystal's structure and ground state.", "The crystal lies 6 meV per atom above another structure of this formula, one built by analogy with a form of Pr₇Ru₃, in space group Pnma.", "DFT often gives a metal weak moments that the real one lacks, so this one's may not be real."]}, "run_times": {"this_property": ["The learned potential PET-OMat, relaxations and nudged elastic bands for a vacancy's hops, then single points of the smaller cell in MACE-MPA-0 (59 atoms, at least 2 paths, minima and saddles relaxed again with 239 atoms): 1.9 min on 16 vCPUs (AMD EPYC).", "The learned potential PET-OMat, finite-difference Hessian to precondition DFT's steps, 2 runs (59 atoms): 26 s each on 4 vCPUs (AMD EPYC).", "r²SCAN single point, 4 runs (59 atoms, 54 k-points, spin-polarised): 11 to 35 min each on 16 vCPUs, summing to 90 min.", "Together these used 25 vCPU-hours."]}}